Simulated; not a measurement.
{"what": "the O 1s and N 1s XPS lines at a defect", "defect": "La in place of Hf", "place": "2.8 Å from the electrode's outer plane at interface 1", "stack": "monoclinic HfO₂(010) between TiN(001) electrodes", "series": ["XPS lines: Impurities in place of the oxide's cation at interface 1, in a stack of monoclinic HfO₂(010) between TiN(001) electrodes, by the element", "XPS lines: La in place of the oxide's cation at the interface, for monoclinic HfO₂ between electrodes, by the electrode"], "model": "The clean cell has 288 atoms and an area of 107 Å², with sides of 10.6 and 10.7 Å. It repeats the electrode and the oxide with no vacuum, so it's a shorted capacitor with two interfaces, whose outer planes of metal are 21.5 Å apart. The electrode is 5 atomic planes of rock-salt TiN(001). It's strained by +2.5% and −3.0% in the plane, to fit the oxide, which has r²SCAN's lattice. The oxide has its exact formula, with no further oxygen for the electrode. From interface 1 to 2, its planes of 8 cations have 12, 12, 16, 16, 16, 16, 13 and 11 O atoms before, between and after them. The electrode has drawn O outwards, so that the oxide's outer layers are rebuilt and have O vacancies of their own. The learned potential PET-MAD annealed its faces from 2200 K, with springs that kept the electrode whole and the layers from mixing. r²SCAN took the lowest of 3 such stacks, tried 14 local disturbances on it (none of the last round lowered it by over 0.06 eV), and relaxed its atoms and period. It is one model, and a real interface has many structures. ", "method": "XPS binding energies by ΔSCF in VASP 6.6.1, with plane waves to 420 eV and PAW potentials, in the meta-GGA r²SCAN, the meta-GGA LAK and the GGA PBEsol, each self-consistent. A binding energy is the total energy with one core electron taken from one atom, less the ground state's, with the atoms held. The valence electrons relax about the hole. The hole is spherical and has no spin, and the other core electrons are frozen, so there are no multiplets, spin–orbit splittings, satellites or widths. The structures were relaxed beforehand in our DFT code's r²SCAN. The runs have the one k-point (¼, ¼, 0), 0.2 eV of Gaussian smearing and no spin. The electron goes to the Fermi level, so the cell stays neutral. The hole's periodic images are removed by this study's own model of a Gaussian charge between grounded plates, with the oxide's calculated optical permittivity. The metal's electrons screen the hole, partly on its own atom, whose gain is counted in the bands within about 1 eV of the Fermi level. Holes are made only in the metal and within about 5.5 Å of it, since in so small a cell a further one and its images can pull the oxide's conduction band down to the Fermi level. The defect has the lowest form that a search found near its site, from starts that were built by rule or proposed by learned potentials. It's named as it was built, and its bonds show what it became. Only a few of the added and near atoms have a hole. Most near ones were picked for a bond to an added atom or for the largest change of their potential in our DFT code, so they aren't typical. The Fermi level sets its charge. Its own images are removed by that model too, with the static permittivity and a charge that is fitted to the far atoms' levels. The PAW files are Hf_sv_GW, La, N, O and Ti_sv. Where mixing didn't settle, a run went on by direct minimisation, and any error from FEXCP is that first try's.", "known_errors": "Against measurements, this study's HSE06 values (r²SCAN's at metals) were off on average by 0.32 eV (28.4%) in 55 shifts of atoms at interfaces or defects (with the right sign in 50 of the 51 of 0.3 eV or more), 0.33 eV (12.1%) in 16 shifts between layers (with the right sign in 16 of the 16 of 0.3 eV or more) and 0.42 eV (42% of a typical shift of 1 eV) in 38 lines counted from another element's or from a metal's Fermi level. Our marks are 25% with nine right signs in ten for each of the first two groups, and 0.5 eV for the third. By those, the first misses. Without GeO₂'s values, whose miss led us to change Ge's PAW file, the first group was 0.29 eV (26.6%) off, and the first misses. 49 more measured values have no calculated one. A measured peak's assignment to a bonding is itself often inferred, and some were measured on another shell, as Ga's and Ge's 3d. Of the shifts in the first two groups, O's 12 were 0.50 eV (32.1%) off. As a test of the frozen core, HSE06's shifts between gas molecules were set against all-electron ΔSCF in PySCF: O 1s was, on average over 15 shifts, 0.02 eV (1%) off; N 1s was, on average over 5 shifts, 0.07 eV (2%) off. The oxide's binding energies include this model's interface dipole, and are probably too high: against 18 measurements, such stacks' barriers for electrons in our DFT code's HSE06 were 0.8 eV off on average (25%) with oxidised interfaces and 1.3 eV (42%) with stoichiometric ones, mostly too low. In r²SCAN, in two stacks on Ru, a 4 × 4 mesh of k-points lowered the metal's line by 0.12 to 0.13 eV, which can be most of a metal atom's shift, and six of the oxide's by up to 0.06 eV (6% of a shift of 1 eV). In four stacks, twice the area moved eight of the oxide's lines by −0.07 to +0.12 eV. It raised most those whose hole draws part of an electron into the oxide, as happens where the barrier is low. ", "notes": ["The electrode has drawn O outwards, so that the oxide's outer layers are rebuilt and have O vacancies of their own. ", "No hole was made on La, as in tests that pulled its empty 4f shell under the filled levels, and didn't converge."], "conventions": "A shift is positive where the binding energy is higher, and counts from a layer's mean line in the clean stack: O 1s from that of the monoclinic HfO₂(010) and N 1s from that of the electrode. A mean line is that of the layer's regular inner atoms, with their mean initial state and the mean screening of up to three of them. In the oxide they are those 3 to 5.5 Å from the metal, which screens them more than it would a thick film, and so unevenly that this zero is uncertain by a few tenths of an eV. A shift's initial-state part is that of the core's Kohn–Sham level in the ground state, and its final-state part is the rest, which comes from how the hole is screened. Each binding energy is calculated as a difference from the same line in a gas, and put on an absolute scale by the measured O 1s at 539.9 eV in H₂O (as given in Huang, J. Chem. Theory Comput., 20, 7990, 2024) and N 1s at 405.56 eV in NH₃ (as given in Huang, J. Chem. Theory Comput., 20, 7990, 2024). A shift uses no measured value. Bader charges are our DFT code's, in r²SCAN, without the hole. Atoms keep their numbers in the clean stack. A depth counts from the plane that divides two layers, which an interface's own atoms can lie on either side of. Added atoms follow the last. A change is an atom's binding energy with the defect, less its own in the clean stack. Places in Å count from the defect's centre, with z across the layers.", "mean_lines_of_the_clean_stack": [{"line": "N 1s", "layer": "electrode", "inner_atoms": 12, "of_which_a_hole_counts_in_the_mean": 1, "shift_eV": "the zero", "N 1s binding energy from the Fermi level, eV": {"r²SCAN": 397.03, "LAK": 396.97, "PBEsol": 397.26}, "standard_deviation_of_their_initial_state_shifts_in_PBEsol_eV": 0.03}, {"line": "O 1s", "layer": "monoclinic HfO₂(010)", "inner_atoms": 25, "of_which_a_hole_counts_in_the_mean": 3, "shift_eV": "the zero", "O 1s binding energy from the Fermi level, eV": {"r²SCAN": 531.34, "LAK": 531.37, "PBEsol": 531.31}, "standard_deviation_of_their_initial_state_shifts_in_PBEsol_eV": 0.31, "part of the line that is screening by the other layers, in the continuum model, eV": -0.27}], "the_same_atoms_in_the_clean_stack": [{"atom": "O128", "place": "2.0 Å into the monoclinic HfO₂(010) from the electrode's outer plane at interface 1", "bonds_angstrom": {"Hf136": 1.956, "Hf132": 1.99, "Ti114": 2.061}, "bond_angles_degrees": [104, 113, 142], "bader_charge": -1.31, "O 1s shift, eV": {"r²SCAN": -0.32, "LAK": -0.32, "PBEsol": -0.29}, "parts_of_PBEsol's_shift_eV": {"initial_state": -0.16, "final_state": -0.13}, "O 1s binding energy from the Fermi level, eV": {"r²SCAN": 531.02, "LAK": 531.05, "PBEsol": 531.03}, "its_gain_of_electrons_with_the_hole_in_r²SCAN": -0.01}, {"atom": "N102", "place": "in the electrode's outer plane at interface 1", "bonds_angstrom": {"Ti118": 2.034, "Ti113": 2.077, "Ti114": 2.085, "Ti87": 2.132, "Ti105": 2.137}, "bader_charge": -1.74, "N 1s shift, eV": {"r²SCAN": -0.22, "LAK": -0.24, "PBEsol": -0.21}, "parts_of_PBEsol's_shift_eV": {"initial_state": -0.17, "final_state": -0.04}, "N 1s binding energy from the Fermi level, eV": {"r²SCAN": 396.81, "LAK": 396.73, "PBEsol": 397.05}}, {"atom": "O141", "place": "4.4 Å into the monoclinic HfO₂(010) from the electrode's outer plane at interface 1", "bonds_angstrom": {"Hf155": 2.089, "Hf136": 2.107, "Hf158": 2.123, "Hf129": 2.432}, "bader_charge": -1.36, "O 1s shift, eV": {"r²SCAN": 0.29, "LAK": 0.27, "PBEsol": 0.29}, "parts_of_PBEsol's_shift_eV": {"initial_state": 0.18, "final_state": 0.11}, "O 1s binding energy from the Fermi level, eV": {"r²SCAN": 531.62, "LAK": 531.64, "PBEsol": 531.6}, "its_gain_of_electrons_with_the_hole_in_r²SCAN": 0.0}], "with_the_defect": [{"place": "2.8 Å into the monoclinic HfO₂(010) from the electrode's outer plane at interface 1", "new_bonds_angstrom": {"N102–La289": 2.84, "O123–La289": 2.43, "O126–La289": 2.76, "O128–La289": 2.18, "O140–Hf158": 2.22, "O140–La289": 2.38, "O141–La289": 2.39, "O146–La289": 2.4, "O151–La289": 2.49}, "atoms_with_a_hole": [{"atom": "O128", "which": "bonded to the added La", "place": "1.9 Å into the monoclinic HfO₂(010) from the electrode's outer plane at interface 1", "bonds_angstrom": {"Hf132": 1.926, "Ti114": 2.005, "La289": 2.182}, "bond_angles_degrees": [104, 114, 136], "bader_charge": -1.28, "O 1s shift, eV": {"r²SCAN": -1.02, "LAK": -1.03, "PBEsol": -0.93}, "parts_of_PBEsol's_shift_eV": {"initial_state": -0.71, "final_state": -0.22}, "O 1s binding energy from the Fermi level, eV": {"r²SCAN": 530.32, "LAK": 530.34, "PBEsol": 530.38}, "its_gain_of_electrons_with_the_hole_in_r²SCAN": -0.01, "change_eV": {"r²SCAN": -0.7, "LAK": -0.71, "PBEsol": -0.65}, "parts_of_PBEsol's_change_eV": {"initial_state": -0.55, "final_state": -0.1}}, {"atom": "N102", "which": "bonded to the added La", "place": "in the electrode's outer plane at interface 1", "bonds_angstrom": {"Ti118": 2.089, "Ti113": 2.102, "Ti114": 2.118, "Ti87": 2.138, "Ti105": 2.148, "La289": 2.839}, "bader_charge": -1.75, "N 1s shift, eV": {"r²SCAN": -0.25, "LAK": -0.27, "PBEsol": -0.23}, "parts_of_PBEsol's_shift_eV": {"initial_state": -0.19, "final_state": -0.04}, "N 1s binding energy from the Fermi level, eV": {"r²SCAN": 396.79, "LAK": 396.7, "PBEsol": 397.04}, "change_eV": {"r²SCAN": -0.02, "LAK": -0.03, "PBEsol": -0.01}, "parts_of_PBEsol's_change_eV": {"initial_state": -0.01, "final_state": 0.0}}, {"atom": "O141", "which": "bonded to the added La", "place": "4.4 Å into the monoclinic HfO₂(010) from the electrode's outer plane at interface 1", "bonds_angstrom": {"Hf155": 2.063, "Hf158": 2.14, "Hf129": 2.255, "La289": 2.385}, "bader_charge": -1.34, "O 1s shift, eV": {"r²SCAN": -0.1, "LAK": -0.13, "PBEsol": -0.05}, "parts_of_PBEsol's_shift_eV": {"initial_state": -0.15, "final_state": 0.1}, "O 1s binding energy from the Fermi level, eV": {"r²SCAN": 531.24, "LAK": 531.24, "PBEsol": 531.27}, "its_gain_of_electrons_with_the_hole_in_r²SCAN": 0.0, "change_eV": {"r²SCAN": -0.38, "LAK": -0.4, "PBEsol": -0.34}, "parts_of_PBEsol's_change_eV": {"initial_state": -0.33, "final_state": -0.01}}], "near_atoms_angstrom": {"La289": [0.0, 0.0, 0.0], "O128": [0.15, -1.98, -0.9], "O140": [-1.42, 0.24, 1.89], "O141": [1.14, 1.29, 1.65], "O146": [-1.88, 1.32, -0.69], "O123": [2.31, 0.29, -0.72], "O151": [1.05, -1.43, 1.75], "O126": [0.69, 2.57, -0.7], "N102": [0.37, 0.48, -2.77], "Ti114": [0.09, -1.62, -2.87], "Hf129": [2.56, 2.15, 0.13], "Ti118": [-1.67, 0.92, -2.87], "Hf134": [-1.16, 3.25, -0.36], "Hf155": [2.28, -0.09, 2.67], "Ti113": [2.42, 0.07, -2.58], "Hf158": [-0.42, 1.89, 2.99], "N116": [-1.95, -1.16, -2.88]}, "PBEsol's initial-state changes of the near atoms' lines, with no hole, eV": {"O128 1s": -0.55, "O140 1s": 0.0, "O141 1s": -0.33, "O146 1s": -0.33, "O123 1s": -0.08, "O151 1s": -0.32, "O126 1s": 0.02, "N102 1s": -0.01, "Ti114 2p": 0.02, "Hf129 4f": -0.08, "Ti118 2p": 0.02, "Hf134 4f": -0.09, "Hf155 4f": -0.25, "Ti113 2p": 0.04, "Hf158 4f": 0.01, "N116 1s": 0.01}}], "agreement_of_the_functionals_on_the_changes": {"margin": 0.1, "all methods": {"on_each_atom's_sign": {"agree": 2, "disagree": 0, "too_close_to_tell": 1}, "on_each_pair's_order": {"agree": 3, "disagree": 0}}, "LAK against r²SCAN": {"on_each_atom's_sign": {"agree": 2, "disagree": 0, "too_close_to_tell": 1}, "on_each_pair's_order": {"agree": 3, "disagree": 0}, "mean_difference": -0.0133, "mean_absolute_difference_as_percent_of_the_mean_size": 3.6, "mean_absolute_difference_in_changes_between_atoms_as_percent_of_their_mean_size": 1.5}, "PBEsol against r²SCAN": {"on_each_atom's_sign": {"agree": 2, "disagree": 0, "too_close_to_tell": 1}, "on_each_pair's_order": {"agree": 3, "disagree": 0}, "mean_difference": 0.0333, "mean_absolute_difference_as_percent_of_the_mean_size": 9.1, "mean_absolute_difference_in_changes_between_atoms_as_percent_of_their_mean_size": 5.9}}, "median minutes for one hole on 32 CPUs, with each functional starting from the last one's orbitals": {"PBEsol": 13.7, "r²SCAN": 10.7, "LAK": 16.1}, "run_times": ["single points of the ground state in VASP, in PBEsol, then r²SCAN, then LAK, 2 runs (288 atoms): 2,594 to 6,211 s each on 32 vCPUs (AMD EPYC).", "single points with a core hole in VASP, in PBEsol, then r²SCAN, then LAK, 10 runs (288 atoms): 1,553 to 4,925 s each on 32 vCPUs (AMD EPYC, Intel Xeon)."]}